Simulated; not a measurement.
{"formula": "Hf2NiRh", "space_group": "P2_1/m", "property": "electric field gradients and quadrupole couplings", "method": {"name": "r²SCAN", "program": "our DFT code", "known_error": "In our tests on 74 crystals, 83 quadrupole couplings of various elements lay typically 10% from the measured ones, and within 25% four times in five, though small ones can be far off."}, "notes": ["The gradients are for atoms at rest. Vzz is the tensor's principal value of largest size. A coupling is the size of eQVzz/h, for the isotope's tabulated quadrupole moment Q (Stone, IAEA, INDC(NDS)-0833, 2021). A site's number counts its element's sites in the structure's order.", "Spin–orbit coupling is left out, which can move the gradients at and beside Hf. In our tests it moved some heavy elements' by next to nothing, and Bi's in Bi₂Se₃ by over half.", "The gradient at Ni is less sure than the known error says. In our repeats of gradients over 0.3 × 10²¹ V/m² that passed our other checks, our DFT code's and VASP's sizes differed by over a quarter at 17 of 48 sites of Ni and 12 of 44 of Ir, against 4% of all others."], "caution": "Some of these results are doubtful; see the notes after them.", "structure": {"cell": {"a": 5.202, "b": 4.214, "c": 6.478, "beta": 108.13}, "sites": [["Hf", "2e", 0.2094, 0.25, 0.4306], ["Hf", "2e", 0.2244, 0.25, 0.93], ["Ni", "2e", 0.6746, 0.25, 0.2995], ["Rh", "2e", 0.6793, 0.25, 0.7885]], "relaxed_in": "r²SCAN", "starting_structure": "a guess, made by putting other elements into a known structure and scaling its cell"}, "values": {"sites": {"Hf1": {"Vzz_1e21_V_per_m2": 6.14, "asymmetry": 0.2, "Vzz_axis": "at 75° to its shortest bond (to Ni)", "isotope": "177Hf", "quadrupole_coupling_size_MHz": 500, "highest_NQR_line_MHz": 107}, "Hf2": {"Vzz_1e21_V_per_m2": -4.0, "asymmetry": 0.69, "Vzz_axis": "along a", "isotope": "177Hf", "quadrupole_coupling_size_MHz": 326, "highest_NQR_line_MHz": 66.3}, "Ni": {"Vzz_1e21_V_per_m2": 2.72, "asymmetry": 0.12, "isotope": "61Ni", "quadrupole_coupling_size_MHz": 10.6, "highest_NQR_line_MHz": 5.34}, "Rh": {"Vzz_1e21_V_per_m2": 7.63, "asymmetry": 0.19}}}, "ground_state": {"method": "r²SCAN", "program": "our DFT code", "energy_above_hull_meV_per_atom": 30, "magnetic_order": "none"}, "notes_on_the_results": {"notes": ["At Ni and Rh, a coarser mesh of k-points may change the gradient by up to a quarter, or by 0.04 × 10²¹ V/m² where it is small."]}, "run_times": {"this_property": ["Our DFT code, r²SCAN single point with electric field gradients, 2 runs (8 atoms): 33 s (1,404 k-points) and 64 s (2,808 k-points) on 16 vCPUs (AMD EPYC)."]}}